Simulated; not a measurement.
{"formula": "Sc2SiO4(CO3)", "space_group": "P-1", "property": "electronic permittivity and Born charges", "method": {"name": "HSE06 perturbation theory, with the ions held, on the structure from r²SCAN", "program": "dft", "known_error": "In our tests of HSE06 on 19 crystals without moments, the electronic permittivity was typically 2% from the measured one, and at worst 35% too low."}, "notes": ["The indices and the reflectance, at normal incidence, hold well below the gap and above the vibrations, and the polarisability is by Clausius and Mossotti's relation. A single permittivity is a mean over directions, and the single index and the reflectance follow from the mean electronic permittivity. The principal indices are listed lowest first, and the birefringence is their spread.", "Tensors have x along a and y in the plane of a and b, and a Born tensor is that of the atom at its site's listed position, with a row for each direction of the field. An element's sites are numbered in the structure's order.", "The structure's stability wasn't tested in HSE06.", "The remaining notes are on the crystal's structure and ground state.", "The gap in r²SCAN is typically 20 to 30% too narrow, by our tests."], "values": {"electronic_permittivity": 3.5, "refractive_index": 1.87, "principal_refractive_indices": [1.812, 1.891, 1.907], "birefringence": 0.095, "reflectance_below_the_gap": 0.092, "electronic_polarisability_Å3_per_formula_unit": 12.0, "electronic_permittivity_tensor": [[3.62, 0.08, -0.02], [0.08, 3.33, 0.08], [-0.02, 0.08, 3.55]], "born_charges_e": [{"site": "Sc1", "mean": 3.89, "tensor": [[4.04, 0.06, -0.13], [-0.09, 3.75, -0.02], [-0.05, -0.24, 3.87]]}, {"site": "Sc2", "mean": 3.88, "tensor": [[3.92, -0.14, 0.32], [0.03, 3.84, 0.32], [0.22, 0.45, 3.88]]}, {"site": "Si", "mean": 3.44, "tensor": [[3.66, 0.06, 0.02], [0.13, 3.28, -0.23], [-0.23, -0.26, 3.38]]}, {"site": "C", "mean": 2.61, "tensor": [[3.18, 0.9, -0.58], [0.8, 1.26, 0.45], [-0.29, 0.69, 3.38]]}, {"site": "O1", "mean": -2.12, "tensor": [[-2.3, -0.27, 0.11], [-0.37, -2.5, -0.46], [0.04, -0.51, -1.55]]}, {"site": "O2", "mean": -1.73, "tensor": [[-2.43, -0.32, 0.84], [-0.29, -0.82, 0], [0.66, 0.03, -1.94]]}, {"site": "O3", "mean": -2.15, "tensor": [[-2.02, 0.13, -0.01], [0.23, -2.11, -0.31], [0.07, -0.21, -2.33]]}, {"site": "O4", "mean": -1.89, "tensor": [[-1.11, 0.1, 0.01], [0.21, -1.54, -0.2], [0.05, -0.38, -3.0]]}, {"site": "O5", "mean": -2.07, "tensor": [[-1.64, -0.41, 0.07], [-0.42, -1.9, 0.43], [0.09, 0.42, -2.66]]}, {"site": "O6", "mean": -2.12, "tensor": [[-2.81, 0.25, -0.2], [0.21, -1.92, 0.35], [-0.06, 0.41, -1.64]]}, {"site": "O7", "mean": -1.74, "tensor": [[-2.48, -0.36, -0.46], [-0.42, -1.35, -0.33], [-0.5, -0.4, -1.39]]}]}, "structure": {"cell": {"a": 6.194, "b": 6.33, "c": 6.38, "alpha": 94.26, "beta": 94.84, "gamma": 116.1}, "sites": [["Sc", "2i", 0.25, 0.3091, 0.0831], ["Sc", "2i", 0.2506, 0.8229, 0.3289], ["Si", "2i", 0.2321, 0.751, 0.8388], ["C", "2i", 0.3012, 0.2645, 0.5798], ["O", "2i", 0.0406, 0.4599, 0.2325], ["O", "2i", 0.1461, 0.2491, 0.7033], ["O", "2i", 0.1722, 0.913, 0.019], ["O", "2i", 0.2314, 0.1663, 0.3838], ["O", "2i", 0.358, 0.9003, 0.652], ["O", "2i", 0.4042, 0.6497, 0.9541], ["O", "2i", 0.4726, 0.6296, 0.3529]], "relaxed_in": "r²SCAN", "starting_structure": "a guess, made by putting other elements into another crystal's structure, and relaxing or resizing it with learned potentials"}, "ground_state": {"method": "r²SCAN", "program": "dft", "energy_above_hull_meV_per_atom": 4, "magnetic_order": "none"}, "run_times": {"this_property": ["HSE06 single point (22 atoms, 18 k-points): 7 s on 16 vCPUs (AMD EPYC).", "HSE06 DFPT permittivity and Born charges with their ground state (22 atoms, 18 k-points, further k-points of its own for the field's response): 2.5 min on 16 vCPUs (Intel Xeon).", "Together these used 42 vCPU-minutes."]}}